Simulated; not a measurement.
{"formula": "SrFe(CO3)2", "space_group": "P-1", "property": "electronic permittivity and Born charges", "method": {"name": "HSE06 perturbation theory, with the ions held, on the structure from r²SCAN+U (U = 2.5 eV on Fe), in its magnetic order", "program": "dft", "known_error": "In our tests of HSE06 on 15 magnetic insulators, beside four in which it gave no value or didn't finish, the electronic permittivity was typically 6% from the measured one, and no crystal's mean error was much over 10%, except in two compounds of Eu, whose values were 20 and 51% too high."}, "notes": ["The indices and the reflectance, at normal incidence, hold well below the gap and above the vibrations, and the polarisability is by Clausius and Mossotti's relation. A single permittivity is a mean over directions, and the single index and the reflectance follow from the mean electronic permittivity. The principal indices are listed lowest first, and the birefringence is their spread.", "Tensors have x along a and y in the plane of a and b, and a Born tensor is that of the atom at its site's listed position, with a row for each direction of the field. An element's sites are numbered in the structure's order.", "The structure's stability wasn't tested in HSE06.", "The remaining notes are on the crystal's structure and ground state.", "In our tests on oxides, the gap in r²SCAN with a U missed measured ones by 0.5 eV on average, and was about as often too wide as too narrow.", "r²SCAN+U can choose the wrong magnetic order, or give one to a crystal that really has none.", "With a U, an order of the d orbitals can distort a crystal far more than it really does."], "caution": "The crystal's structure or ground state is in some doubt; see the notes after the results.", "structure": {"cell": {"a": 4.911, "b": 4.92, "c": 6.208, "alpha": 90.62, "beta": 112.41, "gamma": 118.47}, "sites": [["Sr", "1a", 0, 0, 0], ["Fe", "1g", 0, 0.5, 0.5], ["C", "2i", 0.4771, 0.2413, 0.7221], ["O", "2i", 0.2402, 0.2909, 0.7205], ["O", "2i", 0.243, 0.527, 0.2706], ["O", "2i", 0.4381, 0.9658, 0.731]], "relaxed_in": "r²SCAN+U (U = 2.5 eV on Fe)", "starting_structure": "a calculated one from the Open Quantum Materials Database"}, "values": {"electronic_permittivity": 2.79, "refractive_index": 1.67, "principal_refractive_indices": [1.539, 1.728, 1.734], "birefringence": 0.195, "reflectance_below_the_gap": 0.063, "electronic_polarisability_Å3_per_formula_unit": 10.6, "electronic_permittivity_tensor": [[2.99, 0, 0.02], [0, 3.01, -0.02], [0.02, -0.02, 2.37]], "born_charges_e": [{"site": "Sr", "mean": 2.54, "tensor": [[2.49, 0.13, 0.02], [-0.13, 2.51, -0.02], [0, 0, 2.63]]}, {"site": "Fe", "mean": 2.43, "tensor": [[2.63, -0.32, 0.17], [0.13, 2.54, -0.19], [0.1, -0.18, 2.13]]}, {"site": "C", "mean": 2.36, "tensor": [[3.36, 0.15, 0.07], [-0.13, 3.39, -0.04], [0.11, -0.04, 0.33]]}, {"site": "O1", "mean": -1.65, "tensor": [[-2.68, 0.3, -0.11], [0.35, -1.33, 0.29], [-0.09, 0.25, -0.94]]}, {"site": "O2", "mean": -1.61, "tensor": [[-1.85, -0.75, 0.16], [-0.69, -2.08, -0.1], [0.14, -0.08, -0.89]]}, {"site": "O3", "mean": -1.59, "tensor": [[-1.38, 0.4, -0.22], [0.48, -2.51, -0.04], [-0.21, -0.04, -0.88]]}]}, "ground_state": {"method": "r²SCAN+U", "program": "dft", "energy_above_hull_meV_per_atom": 22, "magnetic_order": "antiferromagnetic"}, "notes_on_the_results": {"notes": ["The remaining notes are on the crystal's structure and ground state.", "The crystal's relaxation began in space group R-3m with 10 atoms in the primitive cell, and didn't keep that symmetry.", "The pattern of the opposed spins is in doubt, since the order that was lowest in rougher runs seems to lack a change of structure by which the ground state gained."]}, "run_times": {"this_property": ["HSE06 single point (20 atoms, 18 k-points, spin-polarised): 6.5 min on 16 vCPUs (Intel Xeon).", "HSE06 DFPT permittivity and Born charges with their ground state (20 atoms, 18 k-points, further k-points of its own for the field's response, spin-polarised): 4.7 min on 32 vCPUs (Intel Xeon).", "Together these used 4.2 vCPU-hours."]}}